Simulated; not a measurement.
{"material": "amorphous SiO₂/largely crystalline HfO₂ with an oxide layer of 75% P and 25% Ga", "family": "dipole layers between amorphous silica and largely crystalline hafnia", "design": {"dopant": "P", "codopant": "Ga", "share": 25}, "added_cations_1e14_per_cm2": {"Ga": 1.81, "P": 5.44}, "method": "Learned potentials made this structure. NEP89 quenched the two films, and PET-MAD relaxed them, and then, with every mass set to 25 u, melted the middle of the stack at 5000 K, held it at 3200 K for 4.5 ps, cooled it to 1400 K in 9 ps and then to 100 K, and relaxed it. r²SCAN at 500 eV (PAW, Γ point, dipole correction) then relaxed it for up to 12 steps, towards 0.12 eV/Å. Atoms tagged 0 stayed where the potentials put them, and those tagged 2 moved as one body. The undoped stacks' and crystalline oxides' values were calculated beforehand in the DFT code, with the same PAW files. A threshold shift is the vacuum step of a blank, which is the same stack with a layer of HfO₂, less this stack's. In trials with P alone, no chain of bonds joined the silica to the hafnia in 3 of 16 cells. The shift of such a cell is that of two separate faces with the oxide between them, and not of a bonded gate stack.", "check_against_measurements": "This method missed its check: for six elements, differences between mean shifts were 0.32 V off, where 0.25 was allowed and predicting no change gives 0.44. That supports a large change's direction, and not its size. The other quantities are unchecked. No measured shift was compared for Ga. No measured shift was compared for P.", "limits": "There is no silicon channel, gate metal or fixed charge, and the layer was put at the interface by hand. The potentials have no explicit long-range electrostatics. PET-MAD's energies favour large dipoles more than r²SCAN's do, so it probably exaggerates differences between layers. The slab's free faces can set its gap. The melt's height is fixed by an assumed volume for each oxide, which the added thickness mostly repeats.", "note": "This is one small glass. Its step scatters from glass to glass by 0.6 to 1.2 V, depending on the layer, so only the mean of many is a prediction. A state's shares are as the DFT code divides it among the atoms, and another division would give other shares.", "zero_of_the_shifts": "The blank only adds HfO₂ to HfO₂, which should shift nothing, yet its vacuum step lies 0.26 ± 0.05 V from that of the stack with no layer, for an unknown cause. So the zero of these shifts is unsure by about that much, and those from the blank were mostly more negative than the measured ones.", "threshold_shift_of_all_cells_V": {"mean": -0.287, "standard_error": 0.1, "cells": 124, "mean_from_the_stack_with_no_layer": -0.021}, "r2SCAN": {"vacuum_step_hafnia_less_silica_eV": -2.484, "slab_gap_eV": 3.237, "highest_filled_state_shares": {"Si": 0.03, "O": 0.95, "Hf": 0.01, "P": 0.0, "Ga": 0.01}, "lowest_empty_state_shares": {"Si": 0.0, "O": 0.38, "Hf": 0.62, "P": 0.0, "Ga": 0.0}, "threshold_shift_V": 1.243, "largest_force_left_eV_per_angstrom": 0.263, "dopants": {"Ga": {"effective_coordination_number": 3.76, "oxygen_bond_angstrom": 1.867, "share_of_its_oxygens_on_Si": 0.86, "share_of_its_oxygens_on_Hf": 0.0}, "P": {"effective_coordination_number": 3.96, "oxygen_bond_angstrom": 1.539, "share_of_its_oxygens_on_Si": 0.17, "share_of_its_oxygens_on_Hf": 0.79}}, "Si_O_Si_bridges": 42, "oxygens_on_one_Si": 13, "O_O_bonds": 0}, "structure_from_the_learned_potentials": {"cell_angstrom": [10.5, 10.5, 30.0], "elements": "Si Si O O O O Si Si O Si Si Si O O Si O O O O O Si Si Si O Si Si O O Si Si O Si O O O O O Si Si O O O O O O O O O O O Si O Si O O O Si O O O Si O O O O O O O O Si Si O O O O O Hf Hf Hf O O O Hf O O O O O Hf O Hf O Hf O O O O Hf O O Hf O Hf Hf Hf O O Hf Hf O Hf O O O O O Hf O O O O O Hf Hf Hf O Hf O Hf O O O O O O Hf O O O O O Hf O Hf O O O P P O O P O O Ga Ga O O O O O O P O O P O O P O", "tags": "11101110100010000010101010011111000100001110011001001010010111100110010111211111121212222121212112221222111211222212111221212112221111222222112111111111111111111111111111", "positions_angstrom": [[1.555, 1.634, 11.121], [8.198, 0.978, 9.24], [2.016, 5.728, 9.678], [2.651, 1.291, 7.283], [3.743, 9.604, 13.469], [5.94, 0.003, 11.582], [2.055, 9.345, 12.703], [8.625, 1.405, 6.173], [7.842, 5.65, 13.678], [2.862, 2.906, 7.213], [1.826, 6.92, 8.566], [10.411, 3.842, 6.124], [1.182, 10.109, 13.941], [6.499, 3.457, 7.447], [7.624, 4.631, 7.491], [4.256, 3.054, 6.292], [7.015, 5.874, 6.667], [8.949, 10.359, 5.751], [6.684, 8.485, 13.038], [7.37, 8.236, 5.625], [9.95, 10.438, 11.336], [3.783, 0.12, 7.32], [2.673, 4.274, 10.076], [3.461, 9.398, 6.289], [7.068, 9.373, 11.779], [7.291, 8.768, 8.831], [8.755, 1.414, 7.816], [9.516, 3.495, 13.736], [10.004, 3.062, 15.209], [7.748, 3.97, 10.391], [10.317, 1.491, 15.537], [5.09, 3.888, 12.133], [2.096, 7.242, 5.42], [6.136, 8.044, 7.941], [7.091, 1.838, 5.687], [4.98, 2.396, 12.668], [9.135, 4.276, 7.036], [0.604, 6.722, 5.907], [6.324, 7.329, 6.478], [3.176, 3.6, 8.672], [2.646, 1.113, 12.176], [8.596, 10.118, 12.264], [7.93, 2.366, 10.049], [7.843, 4.937, 9.054], [9.776, 2.42, 5.542], [7.385, 8.389, 10.442], [1.566, 8.421, 9.147], [1.421, 3.504, 6.706], [3.222, 7.095, 7.743], [0.564, 9.355, 11.682], [3.409, 7.758, 6.265], [8.639, 8.682, 7.872], [9.109, 4.9, 12.996], [4.869, 7.239, 5.756], [2.96, 9.176, 11.244], [10.0, 7.893, 5.642], [8.78, 8.806, 6.224], [1.681, 0.591, 9.849], [7.026, 10.352, 9.079], [8.872, 4.532, 11.445], [6.349, 5.722, 14.396], [6.329, 4.129, 11.106], [1.598, 3.193, 10.672], [5.224, 0.85, 7.096], [3.758, 9.966, 8.781], [0.774, 3.954, 15.647], [3.812, 4.422, 11.225], [0.204, 5.249, 5.287], [0.657, 6.54, 7.525], [2.468, 9.643, 9.775], [5.748, 2.313, 6.575], [9.403, 0.091, 9.854], [9.753, 8.154, 13.889], [0.088, 4.153, 18.709], [7.858, 2.451, 24.708], [7.886, 0.476, 14.917], [9.144, 7.725, 20.728], [4.825, 4.013, 20.678], [5.139, 7.437, 20.285], [3.56, 4.664, 16.765], [5.226, 8.963, 18.616], [2.608, 5.956, 24.702], [7.672, 9.419, 18.726], [10.299, 2.454, 24.651], [0.794, 2.512, 21.018], [7.86, 5.95, 24.703], [2.601, 9.455, 24.705], [10.253, 7.707, 22.694], [9.004, 7.703, 24.28], [0.77, 6.91, 15.395], [6.417, 9.451, 23.18], [3.539, 2.598, 21.092], [9.005, 0.7, 24.283], [1.331, 9.234, 17.566], [7.53, 4.198, 22.891], [8.774, 9.752, 20.814], [9.839, 9.49, 16.219], [3.751, 0.702, 24.281], [5.003, 0.701, 22.696], [7.533, 0.699, 22.895], [2.355, 1.951, 19.692], [5.004, 7.7, 22.694], [3.751, 7.704, 24.278], [3.754, 4.203, 24.282], [9.788, 0.928, 20.541], [8.736, 2.599, 20.169], [1.342, 6.474, 18.427], [1.168, 5.956, 23.175], [1.515, 4.198, 17.408], [7.109, 7.971, 20.079], [6.418, 5.95, 23.18], [7.532, 7.702, 22.893], [5.003, 4.202, 22.698], [10.255, 0.702, 22.695], [3.039, 4.126, 19.087], [10.3, 5.955, 24.648], [9.746, 10.151, 14.325], [8.761, 3.518, 16.19], [6.323, 2.819, 20.721], [2.281, 7.706, 22.886], [2.283, 0.706, 22.889], [4.828, 9.439, 20.918], [6.417, 2.448, 23.181], [9.959, 4.225, 20.54], [1.165, 9.456, 23.175], [9.004, 0.61, 18.509], [7.087, 2.4, 18.816], [10.296, 9.456, 24.65], [1.168, 2.454, 23.177], [2.606, 2.455, 24.706], [8.85, 5.805, 20.751], [6.698, 1.368, 16.989], [9.237, 8.126, 18.656], [5.175, 3.315, 18.399], [5.042, 9.451, 24.648], [9.005, 4.2, 24.278], [5.048, 2.451, 24.654], [5.05, 5.955, 24.654], [7.853, 9.452, 24.713], [2.282, 4.204, 22.891], [5.855, 5.81, 21.141], [0.074, 7.79, 17.116], [10.254, 4.2, 22.692], [0.354, 0.428, 17.422], [4.9, 5.734, 18.764], [7.274, 9.44, 16.817], [6.323, 0.447, 19.517], [8.063, 4.802, 16.766], [1.615, 6.861, 19.924], [5.523, 10.256, 15.308], [8.973, 5.997, 16.833], [0.434, 7.187, 13.905], [1.165, 5.694, 20.884], [0.732, 8.05, 20.316], [5.257, 8.714, 14.165], [4.441, 0.66, 12.429], [0.916, 0.469, 19.518], [0.057, 1.395, 11.784], [5.579, 7.046, 14.872], [3.086, 7.138, 20.17], [5.365, 4.846, 13.45], [1.683, 2.179, 17.706], [4.253, 4.533, 18.092], [3.791, 0.548, 19.207], [7.62, 4.252, 18.144], [4.955, 10.16, 19.564], [10.446, 5.883, 13.192], [1.711, 7.683, 13.201], [6.83, 0.184, 15.975], [6.772, 5.013, 15.908]]}, "structure_after_r2SCAN": {"cell_angstrom": [10.5, 10.5, 30.0], "elements": "Si Si O O O O Si Si O Si Si Si O O Si O O O O O Si Si Si O Si Si O O Si Si O Si O O O O O Si Si O O O O O O O O O O O Si O Si O O O Si O O O Si O O O O O O O O Si Si O O O O O Hf Hf Hf O O O Hf O O O O O Hf O Hf O Hf O O O O Hf O O Hf O Hf Hf Hf O O Hf Hf O Hf O O O O O Hf O O O O O Hf Hf Hf O Hf O Hf O O O O O O Hf O O O O O Hf O Hf O O O P P O O P O O Ga Ga O O O O O O P O O P O O P O", "tags": "11101110100010000010101010011111000100001110011001001010010111100110010111211111121212222121212112221222111211222212111221212112221111222222112111111111111111111111111111", "positions_angstrom": [[1.605, 1.594, 11.188], [8.202, 0.96, 9.22], [2.015, 5.719, 9.681], [2.651, 1.291, 7.283], [3.777, 9.319, 13.396], [5.9, -0.162, 11.599], [2.151, 9.103, 12.729], [8.625, 1.405, 6.173], [7.945, 5.432, 13.609], [2.862, 2.906, 7.213], [1.826, 6.92, 8.566], [10.411, 3.842, 6.124], [1.345, 9.746, 14.068], [6.499, 3.457, 7.447], [7.624, 4.631, 7.491], [4.256, 3.054, 6.292], [7.015, 5.874, 6.667], [8.949, 10.359, 5.751], [6.809, 8.321, 12.975], [7.37, 8.236, 5.625], [9.964, 10.436, 11.279], [3.783, 0.12, 7.32], [2.671, 4.258, 10.078], [3.461, 9.398, 6.289], [7.086, 9.271, 11.734], [7.291, 8.768, 8.831], [8.755, 1.414, 7.816], [9.528, 3.22, 13.595], [10.032, 2.705, 15.034], [7.726, 3.92, 10.334], [10.394, 1.137, 15.324], [5.098, 3.811, 12.078], [2.096, 7.242, 5.42], [6.136, 8.044, 7.941], [7.091, 1.838, 5.687], [5.015, 2.304, 12.568], [9.135, 4.276, 7.036], [0.604, 6.722, 5.907], [6.324, 7.329, 6.478], [3.176, 3.6, 8.672], [2.68, 1.053, 12.252], [8.59, 10.042, 12.153], [7.879, 2.316, 10.031], [7.843, 4.937, 9.054], [9.776, 2.42, 5.542], [7.402, 8.327, 10.399], [1.54, 8.422, 9.138], [1.421, 3.504, 6.706], [3.222, 7.095, 7.743], [0.473, 9.346, 11.885], [3.409, 7.758, 6.265], [8.639, 8.682, 7.872], [9.17, 4.647, 12.892], [4.869, 7.239, 5.756], [2.9, 9.098, 11.214], [10.0, 7.893, 5.642], [8.78, 8.806, 6.224], [1.673, 0.54, 9.918], [7.026, 10.352, 9.079], [8.913, 4.378, 11.342], [6.45, 5.545, 14.32], [6.324, 4.099, 11.061], [1.638, 3.142, 10.704], [5.224, 0.85, 7.096], [3.758, 9.966, 8.781], [0.812, 3.567, 15.505], [3.818, 4.393, 11.217], [0.204, 5.249, 5.287], [0.657, 6.54, 7.525], [2.473, 9.618, 9.752], [5.748, 2.313, 6.575], [9.455, 0.098, 9.796], [9.83, 7.771, 13.684], [0.075, 3.698, 18.431], [7.516, 1.969, 24.363], [8.045, 0.305, 14.71], [8.968, 7.219, 20.325], [4.531, 3.535, 20.345], [5.053, 6.989, 19.812], [3.553, 4.324, 16.431], [5.054, 8.62, 18.294], [2.266, 5.474, 24.357], [7.662, 8.943, 18.278], [9.958, 1.972, 24.306], [0.492, 1.978, 20.698], [7.518, 5.468, 24.358], [2.259, 8.973, 24.361], [9.912, 7.225, 22.349], [8.662, 7.221, 23.936], [0.941, 6.544, 15.134], [6.076, 8.969, 22.836], [3.138, 2.276, 20.772], [8.663, 0.218, 23.938], [1.34, 8.816, 17.294], [7.189, 3.716, 22.546], [8.527, 9.237, 20.434], [9.793, 9.072, 15.952], [3.41, 0.22, 23.936], [4.662, 0.219, 22.351], [7.191, 0.217, 22.55], [2.147, 1.205, 19.524], [4.662, 7.218, 22.349], [3.41, 7.222, 23.933], [3.412, 3.721, 23.938], [9.534, 0.419, 20.185], [8.502, 2.132, 19.836], [1.248, 6.072, 18.147], [0.826, 5.474, 22.83], [1.593, 3.779, 17.237], [7.037, 7.382, 19.504], [6.076, 5.468, 22.835], [7.19, 7.22, 22.548], [4.662, 3.72, 22.353], [9.913, 0.22, 22.35], [3.161, 4.224, 18.813], [9.959, 5.473, 24.303], [9.853, 9.789, 14.024], [8.775, 3.127, 16.013], [5.998, 2.271, 20.407], [1.94, 7.225, 22.542], [1.941, 0.224, 22.544], [5.195, 8.982, 20.649], [6.075, 1.966, 22.836], [9.764, 3.731, 20.169], [0.823, 8.974, 22.831], [9.0, 0.107, 18.15], [6.899, 2.13, 18.518], [9.954, 8.974, 24.305], [0.827, 1.973, 22.833], [2.265, 1.973, 24.362], [8.681, 5.314, 20.461], [6.685, 1.235, 16.66], [9.209, 7.668, 18.282], [5.214, 3.31, 18.148], [4.701, 8.969, 24.304], [8.663, 3.718, 23.933], [4.707, 1.969, 24.31], [4.708, 5.473, 24.309], [7.511, 8.97, 24.369], [1.941, 3.722, 22.546], [5.563, 5.32, 20.716], [0.106, 7.364, 16.798], [9.913, 3.719, 22.348], [0.327, -0.043, 17.097], [4.943, 5.827, 18.03], [7.104, 9.265, 16.446], [6.363, 0.053, 19.061], [8.145, 4.443, 16.578], [1.499, 6.448, 19.653], [5.585, 10.288, 14.844], [9.111, 5.595, 16.544], [0.541, 6.843, 13.676], [1.026, 5.254, 20.569], [0.573, 7.602, 20.049], [5.34, 8.508, 14.034], [4.465, 0.564, 12.476], [0.731, -0.18, 19.337], [0.088, 1.348, 11.819], [5.738, 6.893, 14.836], [2.958, 6.801, 19.883], [5.401, 4.732, 13.405], [1.746, 1.747, 17.638], [4.292, 4.506, 17.72], [3.828, 0.129, 19.208], [7.73, 3.956, 17.984], [5.05, 9.756, 19.312], [10.58, 5.529, 12.992], [1.773, 7.407, 12.941], [6.868, 0.076, 15.629], [6.836, 4.729, 15.783]]}, "run_times": ["melt and quench of 2 cells with the learned potential PET-MAD, 64 runs (170 atoms): 2,056 to 5,456 s each on 4 vCPUs (AMD EPYC, Intel Xeon).", "r²SCAN relaxation, 127 runs (170 atoms): 117 to 1,226 s each on 16 vCPUs (AMD EPYC, Intel Xeon).", "HSE06 single point, 4 runs (170 atoms): 515 to 1,251 s each on 16 vCPUs (AMD EPYC, Intel Xeon)."]}